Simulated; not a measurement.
{"property": "capture of carriers at a defect's level", "host": "zinc-blende ZnSe", "formula": "ZnSe", "space_group": "F-43m", "defect": "As on a site of Se", "symbol": "As_Se", "level": "(+1/0)", "series": ["Capture at the levels of As_Se in zinc-blende ZnSe", "Capture at the (+1/0) level of As_Se in zinc-blende ZnSe, alone and with a neighbouring defect", "Capture at the (+1/0) level of defects on a site of Se in zinc-blende ZnSe", "Capture at the (+1/0) level of As on an anion's site, in several hosts"], "method": "Every value is calculated by DFT, and not measured, in our plane-wave PAW DFT code. Each is under its method's name: the screened hybrid HSE06; DD-r²SCAN, which is r²SCAN with a share of 1/ε∞ = 0.156 of unscreened exact exchange; the middle-range hybrid HISS; or plain r²SCAN, whose gap is too narrow. The cell has 216 sites, on r²SCAN's lattice, with one mean-value k-point and smooth cutoffs centred on 300 eV (HSE06 and HISS) and 390 eV (DD-r²SCAN and r²SCAN). The defect's runs and the band edges take large frozen cores for Se. Each charge's start came from a search of many sites, shapes and spins in r²SCAN and HSE06. HSE06 relaxed those starts. To find two states that a downhill path joins, one charge's structure is then given the other charge and relaxed. Each method relaxed both states at those spins, and followed each along the line through the minima, with closed shells kept unpolarised. Lower electronic states were searched for at both minima's structures, and not at the other points. The points take a looser SCF tolerance than the default, which moved a test's energy by under 0.2 meV. Where the carrier leaves its orbital on the defect, the difference of the two curves is extended as a straight line. Levels have Kumagai and Oba's correction (Phys. Rev. B 89, 195205), and count from that method's own band edges. The ions beyond the cell are added, as a second vibration that a point charge displaces, to the relaxation energies, Huang–Rhys factors, light, barriers and cross-sections. Cross-sections follow Alkauskas, Yan and Van de Walle (Phys. Rev. B 90, 075202), on each method's anharmonic curves. All take HSE06's electron–phonon coupling with the bands within 26 meV of the edge, uncorrected for the cell's charge, and a point charge's Sommerfeld factor at HSE06's harmonic mean mass. That analysis is by our own code. There is no spin–orbit coupling, dispersion term, vibrational entropy or narrowing of the gap by vibrations.", "lab_check": {"result": "This kind missed most of the marks that were set before it was compared with measurements. Only its levels passed. The figures are HSE06's, mostly for Si, Ge and GaN, and no gate oxide or silicon nitride was checked.", "levels": "Passed in HSE06 and DD-r²SCAN, and missed in the other two. 55 of 57 were found, and missed by 0.13 eV on average (10% of the gap), and by up to 0.67. DD-r²SCAN's missed by 0.13, HISS's by 0.18 and r²SCAN's by 0.28. Differences within a host missed by 0.14 eV, which is 90% of their mean size, though those over 0.2 eV had the right sign in 93% of pairs. The only three in oxides (Ga₂O₃ and ZnO) were all about 0.4 eV too shallow (34 to 71% of their depth). HSE06's gaps of GaN and AlN are 8% too narrow, and the other hybrids' 5 to 16% too wide. Oxides' gaps may be further off.", "relaxation_energies": "Missed. 20 were too large by 0.17 eV on average (53% of the measured mean), as an offset and not a factor, and the other hybrids' were larger still. In GaN about 0.07 eV of that comes from how the measured ones are defined. Changes within a host were good to 28%, and those over 0.1 eV had the right sign in 96% of pairs. Ten phonon energies were 37% too low, largely as they leave out the ions beyond the cell.", "light": "Missed. All 16 energies were too low, by 0.45 eV on average (17%; DD-r²SCAN's missed by 12% and HISS's by 11%) and by up to 1.3 in ZnO, though changes over 0.2 eV within a host all had the right sign. Ten widths in GaN were within 11% on average, but their order was unreliable.", "cross_sections": "Missed badly. 30 of 44 got a value. The 16 that release under three times their relaxation energy were off by a median factor of 10, and by up to 10⁵. The other 14 were off by a median factor of about 6,000, and by up to 10¹⁰ or more, nearly all too low, as were all 7 at attractive centres.", "barriers": "Missed. The cross-sections' own had a value for only 11, which missed by 0.02 eV on average, or as much as their size. Of the 16 classical barriers on the curves, 8 were under 0.1 eV, and the rest were 0.12 to 2.3 eV. So a high barrier or a small cross-section here doesn't show that the real capture is slow."}, "known_error": "A random sample, of 69 levels of 25 defects, was repeated in HSE06 in a cell about twice as large, at one k-point. In gaps over 2 eV the levels moved by 0.3% of the gap on average, the relaxation energies by 1.5% of their mean and the barriers by 5% of theirs. In narrower gaps those were 1.3%, 7% and 27%, the last mostly in a few cases. Cross-sections typically moved under twofold, but at worst by over 10⁵ (in Ge). By the later, fuller set of those repeats, about one in nine distances between the minima, and one in seven Huang–Rhys factors, moved by 10% or more. Searching 26 crossings in all coordinates changed their barriers by about 20% of their mean, and lowered 5 by over 0.1 eV. In a small cell, VASP's HSE06 repeated 172 sums of the two relaxation energies to 0.3% of their mean in the wider gaps, and to 0.5% in the narrower. In one more it ended in another electronic state, and was 55% higher. A barrier that rests on an extended curve is rough. Searching 47 defects again, with three times the random moves, found a state that was over 0.1 eV lower at 5 of their 154 stable charges (3%), all in oxides.", "definitions": "Q is the mass-weighted distance along the straight line from the higher charge's minimum (x = 0) to the lower's (x = 1). A charge's relaxation energy is its energy at the other's structure above its own minimum. Its phonon energy is from the cell's curvature along Q about that minimum, and its Huang–Rhys factor counts the phonons in its relaxation. A barrier on the curves is the least classical energy at which the two states meet, with the carrier at its band's edge. Tunnelling or a crossing off the line can make a real activation energy far lower, and a repulsive centre's field adds to it. Marcus's is (released − λ)²/4λ, for the mean relaxation energy λ, where the two are within twofold. A capture is inverted if it releases more than the final charge's relaxation energy. Light's energies are vertical ones, between the level and that band's edge. They're given where they lie in the gap and both charges keep the carrier on the defect, and don't show that it glows. A width is at half height, for a Gaussian. It takes one vibration along the line for all those in the cell, and so is narrower than they would give wherever soft and stiff ones both take part. A cross-section is for direct capture by many phonons alone, into one final structure, and is the coefficient over √(3kT/m), with the density-of-states mass. It leaves out capture through excited or hydrogen-like states, other vibrations, Auger capture and light, so a real one can be far larger. The carrier is taken to be in its band, though many oxides trap holes by themselves. A host's atom between the sites, with an empty site beside it, has sometimes just swung aside by about 1 Å, with its bonds whole. A small v is a vacancy.", "notes_with_values_in_HSE06_unless_they_name_another_method": ["Some of these results are doubtful; see the notes after them."], "band_gap_eV": {"HSE06": 2.42, "DD-r²SCAN": 2.81, "HISS": 2.86, "r²SCAN": 1.87}, "level_above_valence_band_eV": {"HSE06": 0.2, "DD-r²SCAN": 0.24, "HISS": 0.4, "r²SCAN": -0.36}, "distance_between_the_minima_u½Å": {"HSE06": 12.83, "DD-r²SCAN": 12.82, "HISS": 12.78, "r²SCAN": 12.96}, "longest_move_of_an_atom_Å": {"HSE06": 0.77, "DD-r²SCAN": 0.77, "HISS": 0.8, "r²SCAN": 0.75}, "part_of_each_relaxation_energy_from_ions_beyond_the_cell_eV": 0.06, "states": [{"charge": 1, "net_spin_μB": 0, "structure_in_HSE06": "One As lies 0.77 Å from a 4-fold site of Se, with 3 Zn at 2.38 to 2.44 Å and 1 Se at 2.52 Å. Of the host's other atoms, these have drawn apart: Zn–Se from 2.45 to 3.66 Å.", "relaxation_is_a_rough_one_from_an_extended_curve_in": "r²SCAN", "relaxation_energy_eV": {"HSE06": 0.43, "DD-r²SCAN": 0.37, "HISS": 0.66, "r²SCAN": 0.29}, "phonon_energy_meV": {"HSE06": 19, "DD-r²SCAN": 18, "HISS": 20, "r²SCAN": 17}, "Huang_Rhys_factor": {"HSE06": 22.0, "DD-r²SCAN": 19.0, "HISS": 33.0, "r²SCAN": 16.0}}, {"charge": 0, "net_spin_μB": 1, "structure_in_HSE06": "One As lies on a 4-fold site of Se, with 4 Zn at 2.40 to 2.63 Å.", "relaxation_energy_eV": {"HSE06": 2.34, "DD-r²SCAN": 2.44, "HISS": 2.5, "r²SCAN": 2.36}, "phonon_energy_meV": {"HSE06": 18, "DD-r²SCAN": 18, "HISS": 19, "r²SCAN": 19}, "Huang_Rhys_factor": {"HSE06": 130.0, "DD-r²SCAN": 130.0, "HISS": 130.0, "r²SCAN": 120.0}}], "electron_capture": {"reaction": "As_Se(+1) + e⁻ → As_Se(0)", "centre": "attractive", "energy_released_eV": {"HSE06": 2.22, "DD-r²SCAN": 2.57, "HISS": 2.46, "r²SCAN": 2.23}, "barrier_rests_on_an_extended_curve_in": "DD-r²SCAN", "barrier_on_the_curves_eV": {"HSE06": 0.0, "DD-r²SCAN": 0.0, "HISS": 0.0, "r²SCAN": 0.0}, "emitted_light_eV": {"DD-r²SCAN": 0.13}, "no_cross_section": "No usable electron–phonon coupling was obtained."}, "hole_capture": {"reaction": "As_Se(0) + h⁺ → As_Se(+1)", "centre": "neutral", "energy_released_eV": {"HSE06": 0.2, "DD-r²SCAN": 0.24, "HISS": 0.4, "r²SCAN": -0.36}, "barrier_rests_on_an_extended_curve_in": "HSE06, DD-r²SCAN and r²SCAN", "barrier_on_the_curves_eV": {"DD-r²SCAN": 0.09}, "absorbed_light_that_frees_the_carrier_eV": {"DD-r²SCAN": 2.67}, "direct_multiphonon_cross_section_at_300_K_cm²": {"HSE06": 5.3e-16, "DD-r²SCAN": 1.6e-14, "HISS": 6.4e-16, "r²SCAN": 1.6e-21}, "its_range_among_the_hybrids_in_decades": 1.5, "in_HSE06": {"coupling_eV_per_u½Å": 0.012, "coupling_taken_at": "As_Se(+1)", "Sommerfeld_factor_at_300_K": 1.0, "coefficient_at_300_K_cm³_per_s": 6.4e-09, "cross_section_cm²": {"150 K": 1.3e-18, "450 K": 3.4e-15}, "its_activation_energy_near_300_K_eV": 0.15}}, "agreement_between_methods": {"the_level_lies": {"in the gap's lower half": "HSE06, DD-r²SCAN and HISS", "outside the gap": "r²SCAN"}, "the_lower_barrier_on_the_curves_is": {"the electron's": "HSE06, DD-r²SCAN, HISS and r²SCAN"}, "the_electron's_capture_is": {"not inverted": "HSE06, HISS and r²SCAN", "inverted": "DD-r²SCAN"}, "the_hole's_capture_is": {"not inverted": "HSE06, DD-r²SCAN, HISS and r²SCAN"}, "range_of_λ_among_the_hybrids_as_percent_of_its_mean": 14}, "atoms_in_HSE06": {"orbital_that_takes_the_carrier": "By Löwdin's projections at x = 0.43 and one k-point, which can make like atoms differ, it has 51% on As1 (mostly p) and 21% on Se1 (mostly p), and 3% on the half of the atoms that is furthest from the defect.", "bonds_and_near_distances_that_change_most_Å_from_+1_to_0": ["Se1–As1 2.517 → 3.902", "Zn5–Se1 3.664 → 2.456", "Zn4–As1 3.652 → 2.628", "Se1–Zn1 2.641 → 2.495", "Se4–Zn1 2.375 → 2.458", "Se3–Zn1 2.375 → 2.453"], "columns": "atom | place at x = 0, in Å from the defect's middle | move to x = 1, in Å | moments at x = 0 and 1, in μB | Bader charges likewise", "nearest_atoms": ["As1 | 0.00 0.00 0.00 | -0.19 -0.46 -0.47 | 0.00 0.47 | -0.43 -0.65", "Zn1 | -2.17 0.70 0.70 | 0.45 0.16 0.15 | 0.00 0.02 | 0.77 0.77", "Zn2 | 1.22 -1.85 1.02 | -0.10 -0.14 -0.17 | 0.00 0.02 | 0.78 0.77", "Zn3 | 1.23 1.01 -1.85 | -0.09 -0.14 -0.11 | 0.00 0.02 | 0.78 0.77", "Se1 | -0.01 1.78 1.78 | -0.26 0.52 0.51 | 0.00 0.04 | -0.70 -0.84", "Zn4 | -1.97 -2.17 -2.17 | 0.25 0.18 0.21 | 0.00 0.12 | 0.83 0.79", "Se2 | 2.81 -0.58 2.38 | -0.24 0.04 -0.09 | 0.00 0.04 | -0.85 -0.84", "Se3 | -3.22 2.40 -0.59 | 0.11 -0.04 0.08 | 0.00 0.00 | -0.84 -0.85", "Se4 | -3.22 -0.59 2.40 | 0.12 0.08 -0.05 | 0.00 0.00 | -0.84 -0.85", "Zn5 | -1.96 3.98 3.98 | 0.29 -0.25 -0.26 | 0.00 0.01 | 0.84 0.85"]}, "curves_in_HSE06": {"columns": "x | Q in u½Å | the cell's energy in eV above its own minimum, of As_Se(+1) | of As_Se(0). Brackets mark a point that the curve leaves out, as one charge's electrons are changing their state there or before it, and a dash one that wasn't obtained.", "points": ["-0.42 | -5.37 | 2.681 | –", "-0.34 | -4.35 | 1.459 | –", "-0.25 | -3.16 | 0.620 | –", "-0.20 | -2.55 | 0.361 | (2.938)", "0.00 | 0.00 | 0.000 | 2.275", "0.14 | 1.83 | 0.087 | 1.771", "0.29 | 3.66 | 0.248 | 1.358", "0.43 | 5.50 | 0.386 | 0.989", "0.57 | 7.33 | 0.454 | 0.647", "0.71 | 9.16 | 0.441 | 0.339", "0.86 | 10.99 | 0.383 | 0.101", "1.00 | 12.83 | (0.365) | 0.000", "1.18 | 15.09 | (0.619) | 0.239", "1.27 | 16.30 | (1.010) | 0.637", "1.38 | 17.69 | – | 1.481", "1.47 | 18.83 | – | 2.692"]}, "host_crystal": {"primitive_cell_Å": ["2.8333 -2.8333 0.0000", "-2.8333 0.0000 -2.8333", "2.8333 2.8333 0.0000"], "supercell_matrix": [[-3, 0, 3], [-3, 0, -3], [-3, -6, -3]], "nearest_image_Å": 17, "means_over_directions_in_r²SCAN": {"optical_permittivity": 6.41, "static_permittivity": 9.46, "mean_longitudinal_optical_phonon_meV": 31}, "masses_of_one_band_and_valley_in_HSE06": {"electron": {"density_of_states": 0.13, "harmonic_mean": 0.13}, "hole": {"density_of_states": 0.92, "harmonic_mean": 0.28}}}, "notes_on_the_results": {"notes_with_values_in_HSE06_unless_they_name_another_method": ["At the other charge's structure As_Se(+1) has a lower electronic state than the one whose values are given: by 0.10 eV in HSE06 (net spin 2 μB), 0.14 eV in DD-r²SCAN (net spin 2 μB) and 0.09 eV in HISS (net spin 0 μB).", "In HSE06 the relaxation energy of As_Se(+1) is from a calculated point that the curves leave out, where the carrier has partly spread. The extended curve passes above it, at 0.47 eV, since the spreading lowers that point and the extension can overshoot, so the hole's barrier is rough.", "In HSE06 and HISS an atom moves by over 0.6 Å, so one straight vibration describes the change only roughly.", "In DD-r²SCAN the relaxation energy of As_Se(+1) is from a calculated point that the curves leave out, where the carrier has partly spread. The extended curve passes above it, at 0.42 eV, since the spreading lowers that point and the extension can overshoot, so the hole's barrier is rough.", "In DD-r²SCAN and r²SCAN a curve has a hump between the minima, so the straight line is a poor path, and its barriers, phonon energies and cross-sections may be far off.", "In r²SCAN the level lies outside the gap, so one of the two charges would give up its carrier to a band."]}, "run_times": ["HSE06 relaxation and search for lower electronic states in our DFT code, 3 runs (216 atoms): 27 to 54 s each on one H100.", "HSE06 in our DFT code: both charges' relaxations, the points of both curves, and the searches for lower electronic states (216 atoms): 380 s on one H100.", "HSE06 relaxation of the perfect supercell, and band edges in the primitive cell, in our DFT code (216 atoms): 13 s on one H100.", "HSE06 electron–phonon couplings with the band edges in our DFT code (216 atoms): 195 s on one H100.", "DD-r²SCAN in our DFT code: both charges' relaxations, the points of both curves, and the searches for lower electronic states (216 atoms): 560 s on one H100.", "DD-r²SCAN relaxation of the perfect supercell, and band edges in the primitive cell, in our DFT code (216 atoms): 17 s on one H100.", "HISS in our DFT code: both charges' relaxations, the points of both curves, and the searches for lower electronic states (216 atoms): 402 s on one H100.", "HISS relaxation of the perfect supercell, and band edges in the primitive cell, in our DFT code (216 atoms): 26 s on one H100.", "r²SCAN in our DFT code: both charges' relaxations, the points of both curves, and the searches for lower electronic states (216 atoms): 2,644 s on 32 vCPUs (AMD EPYC 9755).", "r²SCAN relaxation of the perfect supercell, and band edges in the primitive cell, in our DFT code (216 atoms): 52 s on 32 vCPUs (AMD EPYC 9755)."]}